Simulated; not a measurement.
{"formula": "TiIrAl", "space_group": "P-62m", "property": "Mössbauer parameters", "of": {"nucleus": "193Ir"}, "method": {"name": "r²SCAN", "program": "dft", "known_error": "These runs use's own PAW data, which differ from the ground state's."}, "notes": ["Spin–orbit coupling is left out, which can move the gradients at and beside Ir. In our tests it moved some heavy elements' by next to nothing, and Bi's in Bi₂Se₃ by over half."], "structure": {"cell": {"a": 7.25, "c": 2.983}, "sites": [["Ti", "3f", 0.3842, 0, 0], ["Ir", "1a", 0, 0, 0], ["Ir", "2d", "1/3", "2/3", 0.5], ["Al", "3g", 0.7163, 0, 0.5]], "relaxed_in": "r²SCAN", "starting_structure": "a calculated one from the Open Quantum Materials Database"}, "values": {"sites": {"Ir1": {"isomer_shift_mm_per_s": 0.53, "quadrupole_splitting_mm_per_s": 4.94, "Vzz_1e21_V_per_m2": 32.1, "asymmetry": 0, "Vzz_axis": "along c"}, "Ir2": {"isomer_shift_mm_per_s": 1.3, "quadrupole_splitting_mm_per_s": 3.85, "Vzz_1e21_V_per_m2": 25.0, "asymmetry": 0, "Vzz_axis": "along c"}}, "mean_isomer_shift_mm_per_s": 1.04}, "ground_state": {"method": "r²SCAN", "program": "dft", "energy_above_hull_meV_per_atom": 17, "magnetic_order": "none"}, "notes_on_the_results": {"notes": ["The parameters are for atoms at rest. Velocities are for the γ ray of 73 keV. The splitting has the sign of eQVzz, for the ground level's tabulated quadrupole moment Q of +751 mb (Stone, IAEA, INDC(NDS)-0833, 2021). A site's number counts its element's sites in the structure's order.", "By Löwdin's projections in the DFT code, Ir1's d orbitals hold 8.11 electrons, and dxy + dx²−y² − (dxz + dyz)/2 − dz² is +0.12, with z along the axis of Vzz; Ir2's d orbitals hold 8.00 electrons, and dxy + dx²−y² − (dxz + dyz)/2 − dz² is +0.09, with z along the axis of Vzz. These counts move charge from anions to cations, so they compare only between sites with like neighbours, and to about 0.03 electron. A positive imbalance makes Vzz more positive, but uneven p orbitals, which aren't counted, often outweigh it.", "The isomer shift is against Ir metal, from the density at the nucleus by a straight line that is fitted to the measured shifts of 7 sites. So few sites make the known error itself unsure, and five of them are complex ions, which we calculated in salts of our own choice."]}, "run_times": {"this_property": ["r²SCAN single point with electric field gradients (9 atoms, 3,888 k-points): 2.2 min on 4 vCPUs (Intel Xeon).", "r²SCAN single point with electric field gradients on a coarser k-mesh as a check (9 atoms, 1,701 k-points): 85 s on 4 vCPUs (Intel Xeon).", "r²SCAN single point (9 atoms, 833 k-points): 24 s on 4 vCPUs (AMD EPYC).", "Together these used 16 vCPU-minutes."]}}